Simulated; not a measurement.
{"formula": "Ba2Mg4AgGe3", "space_group": "P-4m2", "property": "Bader charges", "method": {"name": "r²SCAN, with Bader's analysis of the density", "program": "our DFT code", "known_error": "In our tests on over 100 crystals, our DFT code's and VASP's mean charges of an element differed by 0.01 e in the median, and by about 0.3 e at most, in perchlorates, where our DFT code's match a calculation with all the electrons."}, "notes": ["Sites are numbered by element in the order of the structure's list, and are given only where an element's atoms differ by 0.05 e or more.", "A Bader charge is not an oxidation state: in a salt it's usually smaller, and in an alloy it also counts how the atoms share the space.", "Our own script averages the atoms' charges, and gives any maximum of the density on a bond between two like atoms of a non-metal or metalloid to those atoms.", "Electrons between the atoms, as in an electride, count as an atom's unless the density has a maximum there."], "structure": {"cell": {"a": 4.776, "c": 11.002}, "sites": [["Ba", "2g", 0, 0.5, 0.2534], ["Mg", "1a", 0, 0, 0], ["Mg", "1b", 0.5, 0.5, 0], ["Mg", "2g", 0, 0.5, 0.6218], ["Ag", "1c", 0.5, 0.5, 0.5], ["Ge", "1d", 0, 0, 0.5], ["Ge", "2g", 0, 0.5, 0.8656]], "relaxed_in": "r²SCAN", "starting_structure": "a calculated one from the Alexandria database"}, "values": {"mean_charges_e": {"Ba": 1.21, "Mg": 1.47, "Ag": -1.14, "Ge": -2.39}, "charges_of_unlike_sites_e": {"Ge1": -1.85, "Ge2": -2.67}, "mean_basin_volumes_Å3": {"Ba": 28.6, "Mg": 7.8, "Ag": 31.8, "Ge": 43.6}}, "ground_state": {"method": "r²SCAN", "program": "our DFT code", "energy_above_hull_meV_per_atom": 50, "magnetic_order": "none"}, "repeats": [{"of": "Bader's analysis", "report": ["The program critic2 divided VASP's r²SCAN density of our DFT code's structure among the atoms by Bader's method.", "Bader charges, in e, as each element's mean: Ba +1.21, Mg +1.42, Ag −1.11 and Ge −2.33.", "Where an element's atoms differ, their charges by site are: Ge1 −1.80 and Ge2 −2.59."]}], "run_times": {"this_property": ["Our DFT code, r²SCAN single point with Bader charges (10 atoms, 384 k-points): 36 s on 4 vCPUs (AMD EPYC)."]}}